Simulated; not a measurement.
{"material": "AlN with B on 4.17% of the cation sites, as a (0001) film at +1% biaxial strain", "series": ["AlN with 2 B on cation sites, in a cell of 48 formula units, as a film: the strain changes", "AlN with n B on cation sites, in a cell of 48 formula units, as a film at +1% strain: the number n changes"], "method": "Plane-wave PAW DFT in our DFT code, with static nuclei, in a neutral periodic cell of 48 formula units, Al46B2N48. Structures were searched with the learned potential PET-MAD, which also proposed the steps, and relaxed on r²SCAN+rVV10's forces at the k-point (¼, ¼, ¼). Values in r²SCAN, PBEsol and LDA are each relaxed again in that functional, on its own lattice, and HSE06's are single points on the r²SCAN+rVV10 structures. Energies, gaps and charges are taken on four k-points that include Γ, after a search for lower electronic states, which also tries spin in the main method, and in the others if the gap is narrow. A gap is between the last filled and the first empty level there, a defect's included. The smooth cutoff is centred at 570 eV, or 510 eV in HSE06. The film is a bulk cell with no surfaces, whose plane is held at this strain from the same composition's stress-free wurtzite phase (positive is tensile). Its height is free. The cations are in one fixed quasi-random arrangement. Coordinations are Hoppe's effective ones, with their weighted bond lengths. The layered structure is the wurtzite's own cell, relaxed with each column's mean buckling held at zero, so it needn't be a minimum. Two cells' levels are lined up by the mean electrostatic potential at their N atoms. There is no vibrational, surface or interface energy.", "known_errors": ["The checks against measurements give mean differences, for r²SCAN+rVV10 unless another method is named. Our marks were set beforehand. A value's is in brackets, and changes between compositions or stresses have to be within 50% of their size, with 80% going the right way.", "The lattice constant a, against AlScN and GaScN films: 0.8% off on 13 values (mark 1%); the changes are 31% off; 9 of 9 go the right way. This met our marks.", "The ratio c/a, against AlScN, AlBN, GaScN and ZnMgO films: 0.9% off on 20 values (mark 1.5%); the changes are 33% off; 12 of 12 go the right way. This met our marks.", "The HSE06 gap, against AlScN, AlBN, AlYN and ZnMgO films: 12% off on 13 values (mark 10%); the changes are 39% off; 7 of 8 go the right way. This missed our marks.", "The dopant's share past which rock salt is lower than wurtzite, against where it first appears in films: 33% off on 4 values (mark 25%). This missed our marks. It's 49% against 35 to 40% in AlScN, 37% against 58% in ZnMgO, and 19% against 30% in AlCrN.", "Other dopants weren't checked, nor the effects of vacancies or strain.", "VASP's r²SCAN+rVV10 differs by 1% on 7 energies (of 339 meV per formula unit on average).", "In undoped crystals, on 33 energies (of 350 meV per formula unit on average), the differences from the RPA are 3% for r²SCAN+rVV10, 5% for r²SCAN, 9% for PBEsol, 6% for LDA and 4% for HSE06.", "A doped cell's stress-free phases are searched twice, the second time harder. So a lower form may remain.", "Another quasi-random arrangement of the dopants changed 36 energies between phases by 5% on average, and 27 meV per formula unit at most."], "energy_over_the_wurtzite_phase_meV_per_formula_unit": {"layered hexagonal (held flat)": {"r²SCAN+rVV10": 358.2, "r²SCAN": 362.5, "PBEsol": 327.2, "LDA": 334.0, "HSE06": 355.1, "methods_agree_on_the_sign": "yes"}}, "lowest_of_these": {"r²SCAN+rVV10": "wurtzite", "r²SCAN": "wurtzite", "PBEsol": "wurtzite", "LDA": "wurtzite", "HSE06": "wurtzite"}, "changes": {"from": "AlN with B on 4.17% of the cation sites, as a (0001) film at 0% biaxial strain", "the layered hexagonal (held flat) phase's energy over the wurtzite phase's, in meV per formula unit": {"r²SCAN+rVV10": -68.1, "r²SCAN": -66.3, "PBEsol": -66.6, "LDA": -69.9, "HSE06": -67.0, "methods_agree_on_the_sign": "yes"}, "the wurtzite phase's gap, in eV": {"r²SCAN+rVV10": -0.21, "r²SCAN": -0.21, "PBEsol": -0.2, "LDA": -0.2, "HSE06": -0.2, "methods_agree_on_the_sign": "yes"}, "the wurtzite phase's last filled and first empty levels, in eV": {"HSE06": [0.12, -0.09]}}, "phases": {"wurtzite": {"search": "PET-MAD relaxed 17 starts, of which 17 kept this phase, and r²SCAN+rVV10 refined 1.", "r²SCAN+rVV10": {"a_A": 3.113, "c_A": 4.911, "c_over_a": 1.578, "mean_u": 0.3841, "least_and_most_buckling_of_a_column_A": [0.54, 0.7], "volume_per_cation_site_A3": 20.61, "by_element": {"Al": {"coordination": 4.0, "bond_A": 1.895, "bader_charge_e": 2.5}, "B": {"coordination": 4.0, "bond_A": 1.673, "bader_charge_e": 2.18}, "N": {"coordination": 3.9, "bond_A": 1.879, "bader_charge_e": -2.48}}, "mean_stress_in_the_plane_GPa": 4.7}, "r²SCAN": {"a_A": 3.117, "c_A": 4.918}, "PBEsol": {"a_A": 3.122, "c_A": 4.919}, "LDA": {"a_A": 3.098, "c_A": 4.88}, "gap_eV": {"r²SCAN+rVV10": 4.71, "r²SCAN": 4.72, "PBEsol": 3.94, "LDA": 4.24, "HSE06": 5.46}}, "layered hexagonal (held flat)": {"r²SCAN+rVV10": {"a_A": 3.113, "c_A": 4.419, "c_over_a": 1.42, "mean_u": 0.5, "least_and_most_buckling_of_a_column_A": [0.0, 0.0], "volume_per_cation_site_A3": 18.55, "by_element": {"Al": {"coordination": 3.7, "bond_A": 1.842, "bader_charge_e": 2.53}, "B": {"coordination": 3.0, "bond_A": 1.512, "bader_charge_e": 2.3}, "N": {"coordination": 3.4, "bond_A": 1.808, "bader_charge_e": -2.52}}, "mean_stress_in_the_plane_GPa": -23.6}, "r²SCAN": {"a_A": 3.117, "c_A": 4.437}, "PBEsol": {"a_A": 3.122, "c_A": 4.422}, "LDA": {"a_A": 3.098, "c_A": 4.37}, "gap_eV": {"r²SCAN+rVV10": 4.02, "r²SCAN": 4.02, "PBEsol": 3.31, "LDA": 3.53, "HSE06": 4.72}, "last_filled_and_first_empty_levels'_shifts_from_the_wurtzite_phase_eV": {"HSE06": [1.25, 0.51]}}}, "r²SCAN+rVV10_structure_of_the_wurtzite_phase": {"cell_A": [[9.34, 0.0, 0.0], [0.0, 10.785, 0.0], [0.0, 0.0, 9.823]], "fractional_positions": {"Al": "0.0005 0.9984 0.0000; 0.1680 0.2481 0.0000; 0.9983 0.1661 0.2495; 0.1674 0.4147 0.2503; 0.0033 0.0009 0.4998; 0.1680 0.2439 0.5002; 0.9993 0.1665 0.7509; 0.1667 0.4157 0.7501; 0.0004 0.5003 0.0003; 0.1672 0.7518 0.9998; 0.9970 0.6663 0.2502; 0.1712 0.9184 0.2544; 0.0021 0.5004 0.5002; 0.1712 0.7534 0.5002; 0.9993 0.6676 0.7498; 0.1683 0.9177 0.7437; 0.3343 0.9989 0.9982; 0.4994 0.2498 0.9999; 0.3351 0.1611 0.2538; 0.5005 0.4208 0.2505; 0.4987 0.2453 0.5003; 0.3338 0.1646 0.7443; 0.5013 0.4172 0.7497; 0.3335 0.5000 0.9999; 0.5040 0.7494 0.0037; 0.3375 0.6654 0.2499; 0.5000 0.9155 0.2544; 0.3332 0.4988 0.5009; 0.4971 0.7528 0.4942; 0.3347 0.6670 0.7503; 0.4987 0.9161 0.7432; 0.6654 0.9992 0.9995; 0.8325 0.2514 0.0003; 0.6665 0.1676 0.2501; 0.8319 0.4228 0.2507; 0.6625 0.0016 0.5005; 0.8333 0.2514 0.5001; 0.6668 0.1668 0.7505; 0.8320 0.4185 0.7496; 0.6662 0.5050 0.0046; 0.8289 0.7477 0.0043; 0.8288 0.9129 0.2504; 0.6649 0.5022 0.4938; 0.8318 0.7495 0.4942; 0.6662 0.6670 0.7481; 0.8329 0.9153 0.7495", "B": "0.3338 0.0001 0.5050; 0.6657 0.6680 0.2559", "N": "0.9993 0.9963 0.1941; 0.1687 0.2467 0.1937; 0.9988 0.1666 0.4417; 0.1682 0.4127 0.4431; 0.9990 0.0000 0.6920; 0.1662 0.2489 0.6922; 0.9992 0.1663 0.9439; 0.1668 0.4156 0.9429; 0.0015 0.5000 0.1927; 0.1674 0.7515 0.1937; 0.0029 0.6690 0.4422; 0.1850 0.9261 0.4494; 0.0005 0.5004 0.6930; 0.1674 0.7497 0.6924; 0.9989 0.6681 0.9442; 0.1680 0.9178 0.9375; 0.3360 0.9970 0.1885; 0.4993 0.2517 0.1937; 0.3338 0.1470 0.4491; 0.4981 0.4136 0.4422; 0.3339 0.9996 0.6717; 0.5005 0.2502 0.6923; 0.3341 0.1648 0.9382; 0.5019 0.4175 0.9439; 0.3326 0.4998 0.1919; 0.5180 0.7428 0.2003; 0.3330 0.6651 0.4414; 0.4821 0.9261 0.4486; 0.3335 0.4998 0.6936; 0.5008 0.7490 0.6869; 0.3351 0.6678 0.9443; 0.4993 0.9152 0.9382; 0.6649 0.0001 0.1932; 0.8318 0.2538 0.1928; 0.6673 0.1672 0.4422; 0.8338 0.4188 0.4424; 0.6669 0.0002 0.6923; 0.8332 0.2511 0.6931; 0.6666 0.1664 0.9431; 0.8313 0.4188 0.9437; 0.6657 0.5196 0.2002; 0.8149 0.7404 0.1996; 0.6642 0.6693 0.4221; 0.8325 0.9175 0.4423; 0.6661 0.5018 0.6874; 0.8321 0.7491 0.6878; 0.6661 0.6672 0.9385; 0.8328 0.9146 0.9438"}}, "run_times": ["one phase's search with PET-MAD, and its r²SCAN+rVV10 relaxations in our DFT code (96 atoms): 122 s on 4 vCPUs (AMD EPYC).", "one phase's search with PET-MAD, and its r²SCAN+rVV10 relaxations in our DFT code (96 atoms): 98 s on 8 vCPUs (AMD EPYC).", "one phase's r²SCAN+rVV10 relaxations in our DFT code as a clamped film, with starts and steps from PET-MAD (96 atoms): 119 s on 4 vCPUs (AMD EPYC).", "one route's r²SCAN+rVV10 relaxations and elastic bands in our DFT code, with starts and steps from PET-MAD (96 atoms): 486 s on 8 vCPUs (AMD EPYC).", "r²SCAN+rVV10 single points in our DFT code, with a search for lower electronic states and Bader charges (96 atoms): 120 s on 16 vCPUs (AMD EPYC).", "the phases, bands and saddle relaxed again in r²SCAN, in our DFT code, with steps from PET-MAD (96 atoms): 338 s on 8 vCPUs (AMD EPYC).", "r²SCAN single points in our DFT code, with a search for lower electronic states (96 atoms): 47 s on 16 vCPUs (AMD EPYC).", "the phases, bands and saddle relaxed again in PBEsol, in our DFT code, with steps from PET-MAD (96 atoms): 272 s on 8 vCPUs (AMD EPYC).", "PBEsol single points in our DFT code, with a search for lower electronic states (96 atoms): 24 s on 16 vCPUs (AMD EPYC).", "the phases, bands and saddle relaxed again in LDA, in our DFT code, with steps from PET-MAD (96 atoms): 326 s on 8 vCPUs (AMD EPYC).", "LDA single points in our DFT code, with a search for lower electronic states (96 atoms): 20 s on 16 vCPUs (AMD EPYC).", "HSE06 single points in our DFT code, with a search for lower electronic states (96 atoms): 26 s on one H200."]}